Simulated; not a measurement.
{"formula": "C10H28Cl2N2O2S2", "space_group": "P-1", "property": "refractive index and optical absorption", "method": {"name": "r²SCAN+rVV10 by independent particles, moved to HSE06's gap, without excitons, local fields, phonons or spin–orbit coupling", "program": "dft", "known_error": "In our tests on three crystals of molecules or rare-gas atoms the refractive index was 6 to 9% too high, partly because their relaxed cells are denser than the measured ones."}, "notes": ["The onsets rest on HSE06's gap, which is too narrow in such crystals, and leave out excitons, which lower a real edge and so take back much of that error, or reverse it. In our two tests, that gap lay 0.3 and 0.4 eV above the measured edge of absorption.", "Coordinates of k are in the reciprocal axes of the conventional cell.", "The remaining notes are on the crystal's structure and ground state.", "In a crystal of molecules, the gap in r²SCAN+rVV10 was typically 35 to 45% narrower than by G₀W₀ in our tests."], "values": {"refractive_index_at_long_wavelengths": 1.63, "electronic_permittivity": 2.67, "refractive_index_at_589_nm": 1.65, "refractive_index_at_589_nm_by_polarisation": {"at 18° from b": 1.61, "at 33° from c": 1.65, "at 43° from a": 1.68}, "birefringence_at_long_wavelengths": 0.066, "birefringence_at_589_nm": 0.069, "abbe_number": 55, "onset_of_direct_absorption_at_1_per_μm_eV": 6.21, "onset_above_band_gap_eV": 0.09, "onset_of_direct_absorption_at_10_per_μm_eV": 6.76, "direct_absorption_at_589_nm_per_μm": 0, "efficiency_of_an_ideal_solar_cell_0.5_μm_thick_by_direct_absorption_percent": 0.0}, "structure": {"cell": {"a": 5.778, "b": 7.952, "c": 9.388, "alpha": 90.21, "beta": 78.66, "gamma": 75.34}, "sites": [["C", "2i", 0.0743, 0.3189, 0.4511], ["C", "2i", 0.1103, 0.5519, 0.6165], ["C", "2i", 0.1182, 0.7222, -0.0006], ["C", "2i", 0.2516, 0.4039, 0.5045], ["C", "2i", 0.4197, 0.7337, 0.1822], ["H", "2i", 0.0144, 0.5001, 0.7121], ["H", "2i", -0.032, 0.7938, 0.0849], ["H", "2i", 0.0213, 0.7381, 0.4573], ["H", "2i", 0.0741, 0.7494, 0.8931], ["H", "2i", 0.0869, 0.1012, 0.3266], ["H", "2i", 0.1667, 0.5827, 0.0158], ["H", "2i", 0.234, 0.6183, 0.6532], ["H", "2i", 0.2923, 0.2143, 0.2481], ["H", "2i", 0.2518, 0.7949, 0.2603], ["H", "2i", 0.3476, 0.0899, 0.3868], ["H", "2i", 0.3552, 0.4547, 0.4116], ["H", "2i", 0.3825, 0.3064, 0.5505], ["H", "2i", 0.4278, 0.2221, 0.7931], ["H", "2i", 0.455, 0.592, 0.1784], ["O", "2i", 0.4093, 0.3092, 0.1005], ["N", "2i", 0.2098, 0.1703, 0.3456], ["S", "2i", 0.3759, 0.8058, 1.0063], ["Cl", "2i", 0.2202, 0.993, 0.6748]], "relaxed_in": "r²SCAN+rVV10", "starting_structure": "a measured one from the Crystallography Open Database"}, "ground_state": {"method": "r²SCAN+rVV10", "program": "dft", "energy_above_hull_meV_per_atom": 99, "magnetic_order": "none"}, "notes_on_the_results": {"notes": ["Every transition is moved up by 1.11 eV, which makes the least direct gap 6.19 eV, as in HSE06. The band gap in HSE06 is 6.12 eV, and without phonons nothing is absorbed between the two.", "The transition across r²SCAN+rVV10's least direct gap, at a point near k = (0.26, −0.14, 0.16), is weak: its Kane energy 2|p|²/m is 0.21 eV, as a mean over polarisations. The first transition at that point whose mean Kane energy is 1 eV or more lies 2.18 eV higher.", "Some polarisation reaches 1 per μm at 6.19 eV, and at 6.65 eV all of them do, a spread of 0.46 eV. The first polarisation lies at 28° from a and the last at 30° from b, 78° apart.", "Up to 13 eV, the mean ε₂, smoothed by 0.1 eV, has peaks of 1.2 at 7.6 eV, 1.7 at 8.5 eV and 3.9 at 12.6 eV.", "The remaining notes are on the crystal's structure and ground state.", "Its volume ends 7% smaller than in the measured structure from which it began. The calculation leaves out thermal and zero-point expansion."]}, "run_times": {"this_property": ["HSE06 single point with band energies (46 atoms, 18 k-points, bands at 8 k-points): 21 s on 16 vCPUs (AMD EPYC).", "r²SCAN+rVV10 single point with independent-particle optics (46 atoms, 48 k-points, 163 bands, k·p interpolation between the k-points): 34 s on 16 vCPUs (AMD EPYC).", "r²SCAN+rVV10 single point with independent-particle optics (46 atoms, 48 k-points, 1 k-point for the optics, 72 empty bands): 23 s on 16 vCPUs (AMD EPYC).", "Together these used 21 vCPU-minutes."]}}